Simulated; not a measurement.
{"formula": "Cs3Tl2Te4", "space_group": "C2/c", "property": "orbital make-up of the electronic states", "method": {"name": "r²SCAN+rVV10, with Löwdin's projections of the states", "program": "our DFT code", "known_error": "In our tests on 61 crystals, our DFT code and VASP agreed within 0.05 eV on a centre and 1 point on a share nine times in ten, but another choice of orbitals often changes a share by 10 to 60% of itself, and typically moves a centre by 0.1 eV, or by 0.3 for an early metal's d and 0.7 for a metal's p."}, "notes": ["Our DFT code projects the states on free atoms' orbitals, made orthogonal by Löwdin's method, and our own script averages over energy, so counts and shares are approximate.", "A shell's centre is the mean energy of the middle 80% of its filled states, over all its element's atoms, and its marks are the means around their 10% and 90% points. Its count includes its share of the bonds, so a formally empty shell has one too.", "Energies are from the Fermi level, and states are counted down to −17 eV. A shell may have gaps between its marks, so its centre is a mean and needn't be a level. Weight in a distant band can pull a mark far out, and the centre too.", "Densities of states are of both spins, and are converged to about 5%, except beside narrow peaks and in dips. Those at the Fermi level are averaged over about 0.1 eV, so beside a steep edge they take in its tail.", "The empty d shell of Cs isn't projected on, though those of Ca, Sr and Ba are. So the other atoms' figures take in part of that weight, and can read up to about a fifth higher than they would beside one of those three.", "The rest of the states lies in shells that aren't named, such as most elements' outer s, or in no orbital, as between the atoms. Most metals' empty p shells aren't projected on, so their neighbours' counts and shares take in part of that weight.", "These states are calculated without spin–orbit coupling, which would split Cs 5p, Te 5p and Tl 6p."], "structure": {"cell": {"a": 14.983, "b": 12.449, "c": 9.291, "beta": 99.89}, "sites": [["Cs", "4e", 0, 0.1236, 0.25], ["Cs", "8f", 0.1454, 0.3779, 0.6209], ["Tl", "8f", 0.1929, 0.1189, 0.9286], ["Te", "8f", 0.1116, 0.3184, 0.0124], ["Te", "8f", 0.1656, 0.0646, 0.6106]], "relaxed_in": "r²SCAN+rVV10", "starting_structure": "a calculated one from the Alexandria database"}, "values": {"filled_shells": {"Cs 5p": {"electrons_per_atom": 6.0, "centre_eV": -8.97, "lower_mark_eV": -9.2, "upper_mark_eV": -8.7}, "Tl 6s": {"electrons_per_atom": 1.5, "centre_eV": -6.36, "lower_mark_eV": -10.1, "upper_mark_eV": -3.2}, "Tl 6p": {"electrons_per_atom": 1.6, "centre_eV": null, "lower_mark_eV": null, "upper_mark_eV": -1.7}, "Te 5s": {"electrons_per_atom": 1.8, "centre_eV": -10.59, "lower_mark_eV": -12.1, "upper_mark_eV": -7.9}, "Te 5p": {"electrons_per_atom": 4.7, "centre_eV": -1.75, "lower_mark_eV": -4.1, "upper_mark_eV": -1.0}}, "states_at_the_fermi_level_per_eV_per_atom": 0.32, "mean_states_per_eV_per_atom_in_ranges_from_the_fermi_level": {"−1.5 to 0 eV": 0.65, "−0.3 to 0 eV": 0.36, "0 to 0.3 eV": 0.28, "0 to 1.5 eV": 0.22}, "shares_at_the_fermi_level_percent": {"Te 5p": 64, "Tl 6s": 23, "Tl 6p": 5, "Te 5s": 2, "the rest": 5}, "states_at_the_fermi_level_per_eV_per_atom_of_its_element": {"Tl 6s": 0.33, "Tl 6p": 0.078, "Te 5s": 0.017, "Te 5p": 0.47}}, "ground_state": {"method": "r²SCAN+rVV10", "program": "our DFT code", "energy_above_hull_meV_per_atom": 62, "magnetic_order": "none"}, "notes_on_the_results": {"notes": ["Part of Tl 6p lies far down, among the s bands, which pull its lower mark down to −10.7 eV, and can pull its centre too, which comes out at −4.26 eV, so neither is given as a value.", "Within 1.5 eV of the Fermi level the density of states, per eV and atom and averaged over about 0.1 eV, is highest (1.57) at −1.05 eV. It stays above half of that from −2.03 to −0.93 eV, which reaches beyond those 1.5 eV. Unaveraged, it is under 0.002, as in a gap or a very light band, from about −0.87 to −0.47 eV."]}, "run_times": {"this_property": ["Our DFT code, r²SCAN+rVV10 single point with density of states (18 atoms, 4×4×4 k-mesh, 7×7×7 k-mesh for the density of states): 2.0 min on 16 vCPUs (Intel Xeon)."]}}